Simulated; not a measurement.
{"formula": "CuZn2InS4", "space_group": "I-42m", "property": "point defect", "of": {"defect": "Li on Zn's site"}, "method": {"name": "HSE06 supercell at one k-point, with the atoms held where r²SCAN left them after a search in PBEsol, and corrected for its size", "program": "VASP 6.6.1, with our DFT code for the band gap and the permittivities, our DFT code for the step to the valence-band top, and pydefect 0.10.1 for the correction", "known_error": "Only two deep acceptors' levels were checked, which were 0.06 and 0.13 eV deeper than measured; it binds localised holes less deeply than our study in r²SCAN, by up to 2 eV in the widest gaps. Any check of this hybrid's levels against measurement, here or in the notes, used r²SCAN's step from the supercell's highest filled level to the valence-band top. None was repeated with the hybrid's own step, which is used here. That step is calculated in our DFT code, and is taken to be the same in VASP."}, "notes": ["Charges from +1 to −1 were calculated, in a supercell of 48 atoms whose images lie 10.2 Å apart. There, at one mean-value k-point, away from Γ, VASP relaxed eight defect structures with PBEsol, and then, with r²SCAN, the best at each charge that the defect held. A relaxation stops, often at its first step in the second functional, once it is predicted to gain under 4 meV more in the first or 8 meV in the second, and that gain is counted. One that runs out of steps may have up to 50 meV left. The size correction (after Kumagai and Oba) uses a static permittivity of 9.5 to 9.8 by axis.", "Only the nearest neighbours are listed, so longer bonds may be left out.", "The remaining notes are on the crystal's structure and ground state.", "r²SCAN puts Cu's and Ag's filled d levels too high, so such a compound's gap is typically 0.6 to 1.1 eV too narrow, and can close."], "caution": "Some of these results are doubtful; see the notes after them.", "values": {"host_band_gap_eV": 2.04, "stable_charges": [0, -1], "further_charges_may_be_stable": true, "transition_levels": [{"charges": "0/-1", "above_valence_band_eV": null, "below_conduction_band_eV": null}]}, "structure": {"cell": {"a": 5.454, "c": 10.958}, "sites": [["Cu", "2a", 0, 0, 0], ["Zn", "4d", 0, 0.5, 0.25], ["In", "2b", 0, 0, 0.5], ["S", "8i", 0.2362, 0.2362, 0.1286]], "relaxed_in": "r²SCAN", "starting_structure": "a calculated one from the Materials Project"}, "ground_state": {"method": "r²SCAN", "program": "our DFT code", "energy_above_hull_meV_per_atom": 5, "magnetic_order": "none"}, "notes_on_the_results": {"notes": ["VASP then ran HSE06 on three of the defect's structures and on the perfect cell, with the atoms held. Those are the states that were stable in r²SCAN or might become so, and the hybrid hasn't tested any other charge. The valence-band top is the perfect cell's highest level, moved by HSE06's own step from its k-point to the true top, and the gap of 2.0 eV is HSE06's by our DFT code. The step from the perfect cell's highest filled level to the valence-band top is 0.26 eV, by two HSE06 runs in our DFT code on r²SCAN's structures: the perfect supercell at its one k-point, and the crystal's own cell on a k-mesh. Having only one k-point shifts that level, usually downwards through the exact exchange, and counting the step from it cancels that error.", "As the Fermi level rises through the gap, the defect's charge goes from 0 to −1. (0/−1) isn't settled: at a charge of 0, the study in r²SCAN, with self-interaction taken out, traps its hole, and the hybrid binds it less than that study does, and by under 0.6 eV if at all, on a structure from that study. It isn't known whether the defect can turn positive.", "Counting from the valence-band top, the study from r²SCAN's energies, in the same gap, has (0/−1) at 0.40 eV. That study's energy at a charge of 0 isn't plain r²SCAN's, whose self-interaction tends to spread a carrier. The trapped hole's energy is taken from its orbital, as calculated in the same structure without that carrier.", "At a charge of −1, it has 4 S at 2.39 Å, where Zn had 4 S at 2.34 Å.", "With self-interaction taken out, the study in r²SCAN traps a hole 0.40 eV from the valence-band top, at a charge of 0. Methods can differ by half an eV or more on such a carrier, even on one structure.", "These further numbers aren't settled. A state at a charge of 0 isn't counted, since a carrier is bound less than in r²SCAN with its self-interaction taken out. If it is counted, then by HSE06's own states, at 0 and −1, (0/−1) lies 0.19 eV above the valence-band top.", "No starting structure put a second hole into the first one's distortion, so a state with two may lie lower than any here, which would deepen its level or add one."]}, "run_times": {"this_property": ["Our DFT code, r²SCAN single point (8 atoms, 75 k-points): 5 s on 4 vCPUs (Intel Xeon 6975P-C).", "Our DFT code, HSE06 single point (8 atoms, 5×5×5 k-mesh): 33 s on 16 vCPUs (AMD EPYC).", "Our DFT code, r²SCAN single point with band energies (8 atoms, 147 k-points, bands at 4 k-points): 5 s on 4 vCPUs (Intel Xeon 6975P-C).", "Our DFT code, r²SCAN DFPT Γ-point phonons, permittivity and Born charges with their ground state (8 atoms, 147 k-points, further k-points of its own for the field's response): 79 s on 4 vCPUs (Intel Xeon 6975P-C).", "pydefect, finite-size charge corrections, 11 runs: 2 s each on 4 vCPUs, summing to 22 s.", "Our DFT code, HSE06 single point of the perfect supercell for the step to the valence-band top (48 atoms, 1 k-point): 10 s on 16 vCPUs (Intel Xeon).", "Our DFT code, HSE06 single point with band edges for the step to the valence-band top (8 atoms, 125 k-points): 21 s on 16 vCPUs (Intel Xeon).", "Its runs, timed or not, include those on the perfect crystal, and the semilocal search for the defect's structures."]}}